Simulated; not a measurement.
{"formula": "AgRhSe2", "space_group": "C2/m", "property": "electric field gradients and quadrupole couplings", "method": {"name": "r²SCAN", "program": "dft", "known_error": "In our tests on 74 crystals, 83 quadrupole couplings of various elements lay typically 10% from the measured ones, and within 25% four times in five, though small ones can be far off."}, "notes": ["The gradients are for atoms at rest. Vzz is the tensor's principal value of largest size. A site's number counts its element's sites in the structure's order.", "The remaining notes are on the crystal's structure and ground state.", "r²SCAN puts Cu's and Ag's filled d levels too high, so such a compound's gap is typically 0.6 to 1.1 eV too narrow, and can close."], "caution": "Some of these results are doubtful; see the notes after them.", "structure": {"cell": {"a": 13.888, "b": 3.734, "c": 6.476, "beta": 98.09}, "sites": [["Ag", "4i", 0.0191, 0, 0.2702], ["Rh", "4i", 0.2478, 0, 0.2482], ["Se", "4i", 0.16, 0, 0.8828], ["Se", "4i", 0.3451, 0, 0.6007]], "relaxed_in": "r²SCAN", "starting_structure": "a calculated one from the Alexandria database"}, "values": {"sites": {"Ag": {"Vzz_1e21_V_per_m2": -10.6, "asymmetry": 0.96, "Vzz_axis": "towards a neighbouring Se"}, "Rh": {"Vzz_1e21_V_per_m2": 3.93, "asymmetry": 0.04}, "Se1": {"Vzz_1e21_V_per_m2": 2.6, "asymmetry": 0.39}, "Se2": {"Vzz_1e21_V_per_m2": -4.6, "asymmetry": 0.33}}}, "ground_state": {"method": "r²SCAN", "program": "dft", "energy_above_hull_meV_per_atom": 37, "magnetic_order": "none"}, "notes_on_the_results": {"notes": ["By Löwdin's projections, Ag's d orbitals hold 9.88 electrons, and dxy + dx²−y² − (dxz + dyz)/2 − dz² is +0.05, with z along the axis of Vzz. These counts move charge from anions to cations, so they compare only between sites with like neighbours, and to about 0.03 electron. A positive imbalance makes Vzz more positive, but uneven p orbitals, which aren't counted, often outweigh it.", "Where the asymmetry is near 1, Vzz's sign and axis say little."]}, "run_times": {"this_property": ["r²SCAN single point with electric field gradients (8 atoms, 240 k-points): 30 s on 4 vCPUs (Intel Xeon).", "r²SCAN single point (8 atoms, 240 k-points): 41 s on 4 vCPUs (Intel Xeon).", "Together these used 4.7 vCPU-minutes."]}}